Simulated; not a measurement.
{"formula": "Y2AgSe", "space_group": "Cmcm", "property": "surface energy and work function", "of": {"face": "(1 1 0)", "termination": "Ag, with Y at 0.56 Å beneath it as cut"}, "method": {"name": "r²SCAN on a slab", "program": "dft", "known_error": "In our r²SCAN tests, work functions were 0.2 eV too low on average and up to 0.7 (37 faces of 16 crystals), and five elements' mean surface energies within 21% of measurement; compounds' are untested."}, "notes": ["The surface stress is rough: in our test on one face of a metal, it went from 0.8 to 1.9 N/m with the mesh and the thickness.", "The cut breaks 12.2 Y–Ag (2.97 to 3.31 Å), 8.2 Y–Se (2.92 Å) and 4.1 Ag–Ag (2.87 Å) bonds per nm², for the two new faces together.", "The slab is bare and stoichiometric. A learned potential (PET-OMat) chose its cut and starting positions, from which r²SCAN relaxed it. A reconstruction may have been missed, and no other thickness was tried."], "values": {"surface_energy_J_per_m2": 1.1, "work_function_eV": 3.39, "tensile_surface_stress_averaged_over_directions_N_per_m": 1.0, "outer_atoms_move_out_from_slab_middle_A": {"Ag": -0.12}}, "structure": {"cell": {"a": 4.06, "b": 23.256, "c": 4.156}, "sites": [["Y", "4c", 0, 0.07, 0.25], ["Y", "4c", 0, 0.3173, 0.25], ["Ag", "4c", 0, 0.4576, 0.25], ["Se", "4c", 0, 0.1936, 0.25]], "relaxed_in": "r²SCAN", "starting_structure": "a calculated one from the Alexandria database", "slab": {"atoms": 24, "thickness_A": 12.0, "surface_cell": {"a": 4.16, "b": 11.8, "gamma": 90.0}}}, "ground_state": {"method": "r²SCAN", "program": "dft", "energy_above_hull_meV_per_atom": 0, "magnetic_order": "none"}, "run_times": {"this_property": ["The learned potential PET-OMat, first guess at the structure, which DFT may not use (8 atoms): 8 s on 4 vCPUs (AMD EPYC).", "The learned potential PET-OMat, screening and relaxations of candidate slabs, 3 runs (at most 112 atoms): from 29 s (1 face) to 2.8 min (15 faces) on 16 vCPUs, summing to 4.2 min.", "r²SCAN relaxation in a fixed cell, 3 runs (cell with vacuum): from 7 s (8 atoms, 81 k-points, 4 steps) to 37 s (24 atoms, 36 k-points, 5 steps) on 16 vCPUs (AMD EPYC), summing to 81 s.", "r²SCAN single point (8 atoms, 182 k-points, cell with vacuum): 38 s on 4 vCPUs (Intel Xeon).", "r²SCAN single point, 5 runs: from 27 s (24 atoms, 65 k-points, cell with vacuum) to 38 s (8 atoms, 1,105 k-points) on 16 vCPUs, summing to 2.8 min.", "Together these used 2.3 vCPU-hours.", "These runs were for 3 cuts of its faces together."]}}